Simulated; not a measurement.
{"formula": "Ca2HfWO6", "space_group": "P2_1/c", "property": "electric field gradients and quadrupole couplings", "method": {"name": "r²SCAN+U (U = 3 eV on W)", "program": "dft", "known_error": "In our tests on 74 crystals, none a known magnet or with a U, 83 quadrupole couplings lay typically 10% from the measured ones, but small ones can be far off, and in four salts with nearly degenerate d orbitals Fe's Mössbauer splittings were mostly 1.6 to 3 times too large."}, "notes": ["The gradients are for atoms at rest. Vzz is the tensor's principal value of largest size. A coupling is the size of eQVzz/h, for the isotope's tabulated quadrupole moment Q (Stone, IAEA, INDC(NDS)-0833, 2021). A site's number counts its element's sites in the structure's order.", "Spin–orbit coupling is left out, which can move the gradients at and beside Hf and W. In our tests it moved some heavy elements' by next to nothing, and Bi's in Bi₂Se₃ by over half.", "We haven't compared a gradient at W with measurement, so the known error doesn't cover it.", "The gradients are those of the magnetic state, whose order, uneven filling of the orbitals or slight distortion can give a site a gradient or an asymmetry that the structure's symmetry forbids. Where it makes a site's atoms differ, the largest is given. An NQR line leaves out the hyperfine field of that order, which would split it.", "The remaining notes are on the crystal's structure and ground state.", "The gap in r²SCAN+U may be too narrow, but a U on Mo or W can also open a gap in a crystal that is really a metal.", "The magnetic orders were compared without spin–orbit coupling, which is strong on W, and can change which is lowest.", "r²SCAN+U can choose the wrong magnetic order, or give one to a crystal that really has none."], "caution": "The crystal's structure or ground state is in some doubt; see the notes after the results.", "values": {"sites": {"Ca": {"Vzz_1e21_V_per_m2": -2.22, "asymmetry": 0.26, "isotope": "43Ca", "quadrupole_coupling_size_MHz": 2.19, "highest_NQR_line_MHz": 0.466}, "Hf": {"Vzz_1e21_V_per_m2": -13.0, "asymmetry": 0.56, "isotope": "177Hf", "quadrupole_coupling_size_MHz": 1061, "highest_NQR_line_MHz": 220}, "W": {"Vzz_1e21_V_per_m2": -23.3, "asymmetry": 0.21}, "O1": {"Vzz_1e21_V_per_m2": 2.71, "asymmetry": 0.61, "Vzz_axis": "towards a neighbouring W", "isotope": "17O", "quadrupole_coupling_size_MHz": 1.68, "highest_NQR_line_MHz": 0.474}, "O2": {"Vzz_1e21_V_per_m2": 3.19, "asymmetry": 0.73, "Vzz_axis": "towards a neighbouring W", "isotope": "17O", "quadrupole_coupling_size_MHz": 1.98, "highest_NQR_line_MHz": 0.547}, "O3": {"Vzz_1e21_V_per_m2": 2.82, "asymmetry": 0.69, "Vzz_axis": "towards a neighbouring W", "isotope": "17O", "quadrupole_coupling_size_MHz": 1.74, "highest_NQR_line_MHz": 0.485}}}, "structure": {"cell": {"a": 5.537, "b": 5.702, "c": 9.626, "beta": 125.27}, "sites": [["Ca", "4e", 0.2655, 0.052, 0.7494], ["Hf", "2a", 0, 0, 0], ["W", "2d", 0.5, 0, 0.5], ["O", "4e", 0.1525, 0.034, 0.2538], ["O", "4e", 0.2538, 0.7062, 0.056], ["O", "4e", 0.3555, 0.2084, 0.0524]], "relaxed_in": "r²SCAN+U (U = 3 eV on W)", "starting_structure": "a guess, made by putting other elements into a known structure and scaling its cell"}, "ground_state": {"method": "r²SCAN+U", "program": "dft", "energy_above_hull_meV_per_atom": 60, "magnetic_order": "antiferromagnetic"}, "notes_on_the_results": {"notes": ["By Löwdin's projections, O1's p orbital along the axis of Vzz holds 1.63 electrons, and the two across it 1.70 each on average; O2's p orbital along the axis of Vzz holds 1.63 electrons, and the two across it 1.71 each on average; O3's p orbital along the axis of Vzz holds 1.63 electrons, and the two across it 1.71 each on average. These counts move charge from anions to cations, so they compare only between sites with like neighbours, and to about 0.03 electron. In our tests an imbalance of under 0.2 electron followed the gradient poorly.", "The remaining notes are on the crystal's structure and ground state.", "The lowest calculated mixture of competing phases rests on the fitted energy of W, with which that metal's compounds are usually off by 0.1 eV for each of its atoms, and seldom by over 0.3. Alloys and other metal-rich compounds of W are left out in r²SCAN+U, and one of them might lower the mixture.", "The electrons with a U may settle in several states, and this is the lowest that a search found in this cell."]}, "run_times": {"this_property": ["r²SCAN+U single point with electric field gradients (40 atoms, 96 k-points, spin-polarised): 4.7 min on 16 vCPUs (AMD EPYC).", "r²SCAN+U single point (40 atoms, 96 k-points, spin-polarised): 4.8 min on 16 vCPUs (AMD EPYC).", "Together these used 2.5 vCPU-hours."]}}